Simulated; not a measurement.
{"formula": "PtPSe4", "space_group": "C2/m", "property": "electric field gradients and quadrupole couplings", "method": {"name": "r²SCAN+rVV10", "program": "dft", "known_error": "In our tests on 74 crystals, 83 quadrupole couplings of various elements lay typically 10% from the measured ones, and within 25% four times in five, though small ones can be far off."}, "notes": ["The gradients are for atoms at rest. Vzz is the tensor's principal value of largest size. A site's number counts its element's sites in the structure's order.", "Spin–orbit coupling is left out, which can move the gradients at and beside Pt. In our tests it moved some heavy elements' by next to nothing, and Bi's in Bi₂Se₃ by over half."], "caution": "Some of these results are doubtful; see the notes after them.", "structure": {"cell": {"a": 13.196, "b": 3.554, "c": 6.144, "beta": 116.85}, "sites": [["Pt", "2a", 0, 0, 0], ["P", "2d", 0, 0.5, 0.5], ["Se", "4i", 0.1229, 0, 0.786], ["Se", "4i", 0.3798, 0, 0.714]], "relaxed_in": "r²SCAN+rVV10", "starting_structure": "a calculated one from the Alexandria database"}, "values": {"sites": {"Pt": {"Vzz_1e21_V_per_m2": null}, "P": {"Vzz_1e21_V_per_m2": -2.28, "asymmetry": 0.75, "Vzz_axis": "along c"}, "Se1": {"Vzz_1e21_V_per_m2": -7.81, "asymmetry": 0.57}, "Se2": {"Vzz_1e21_V_per_m2": -6.55, "asymmetry": 0.12}}}, "ground_state": {"method": "r²SCAN+rVV10", "program": "dft", "energy_above_hull_meV_per_atom": 93, "magnetic_order": "none"}, "notes_on_the_results": {"notes": ["In 10²¹ V/m², Vzz comes out as −6.95 (asymmetry 0.69) at Pt. That isn't given as a value, since it's what is left of large parts that cancel, on which our codes have disagreed.", "By Löwdin's projections, P's p orbital along the axis of Vzz holds 1.00 electrons, and the two across it 0.96 each on average. These counts move charge from anions to cations, so they compare only between sites with like neighbours, and to about 0.03 electron. In our tests an imbalance of under 0.2 electron followed the gradient poorly.", "At Se1 and Se2, a coarser mesh of k-points may change the gradient by up to a quarter, or by 0.04 × 10²¹ V/m² where it is small."]}, "run_times": {"this_property": ["r²SCAN+rVV10 single point with electric field gradients, 2 runs (6 atoms): 16 s (1,536 k-points) and 17 s (3,136 k-points) on 16 vCPUs.", "r²SCAN+rVV10 single point (6 atoms, 768 k-points): 15 s on 16 vCPUs (Intel Xeon).", "Together these used 13 vCPU-minutes."]}}